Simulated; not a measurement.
{"formula": "RbTiO(PO4)", "space_group": "Pna2_1", "property": "the elastic constants, and the bulk, shear and Young's moduli, in a hybrid", "method": {"name": "small strains in a hybrid, starting from the crystal as relaxed in r²SCANh", "program": "dft", "run_in": "r²SCANh", "as_run": ["The DFT code strained the relaxed crystal in r²SCANh. Its stresses are corrected for a coarse k-mesh by runs of r²SCAN."], "in_general": "The crystal is strained slightly along each independent direction, in the hybrid that relaxed it and its own magnetic order. Each cell's atoms are relaxed on a coarse k-mesh, and r²SCAN's change of stress on a fine one corrects for that, except in a magnetic or correlated insulator, or where a strain nearly closes r²SCAN's gap. The moduli are Hill's means at 0 K. The DFT code relaxes the crystal and each strained cell's atoms, and gives the stresses. Our own scripts combine them and fit the constants."}, "notes": ["The DFT code strained the relaxed crystal in r²SCANh. Its stresses are corrected for a coarse k-mesh by runs of r²SCAN."], "values": {"bulk_modulus_in_GPa": 92, "shear_modulus_in_GPa": 57, "Young's_modulus_in_GPa": 141}, "structure": {"cell": {"a": 12.946, "b": 6.507, "c": 10.521}, "sites": [["Rb", "4a", 0.1063, 0.1909, 0], ["Rb", "4a", 0.1165, 0.7834, 0.2481], ["Ti", "4a", 0.1289, 0.4991, 0.5675], ["Ti", "4a", 0.2468, 0.7629, 0.817], ["P", "4a", 0.0004, 0.3354, 0.3122], ["P", "4a", 0.1799, 0.003, 0.5599], ["O", "4a", 0.0139, 0.4806, 0.4243], ["O", "4a", 0.0142, 0.5386, 0.6893], ["O", "4a", 0.095, 0.8031, 0.8336], ["O", "4a", 0.0979, 0.2038, 0.2918], ["O", "4a", 0.1134, 0.1924, 0.5882], ["O", "4a", 0.1142, 0.8134, 0.5301], ["O", "4a", 0.221, 0.459, 0.4302], ["O", "4a", 0.2228, 0.5511, 0.6832], ["O", "4a", 0.2491, 0.4596, 0.1739], ["O", "4a", 0.249, 0.5439, 0.9446]], "relaxed_in": "r²SCANh", "starting_structure": "a measured one from the Crystallography Open Database"}, "notes_on_the_results": {"notes": ["Elastic constants in GPa (atoms relaxed under strains of about 1%, x along a and y in the plane of a and b): C₁₁ = 171, C₁₂ = 46.5, C₁₃ = 51.2, C₂₂ = 168, C₂₃ = 60.7, C₃₃ = 175, C₄₄ = 59.1, C₅₅ = 57.4, C₆₆ = 49.6.", "A polycrystal, by Hill's mean: bulk modulus 92.3 GPa, shear modulus 56.8 GPa, Young's modulus 141 GPa, Poisson's ratio 0.24.", "Held at the hybrid's lattice and not its own, and with its atoms relaxed, r²SCAN gives a bulk modulus of 93.1 GPa and a shear modulus of 56.3 GPa."]}, "run_times": {"this_calculation": ["r²SCAN relaxation in a fixed cell for the elastic constants, 7 runs (64 atoms, 24 k-points): from 70 s (6 steps) to 3.9 min (7 steps) on 16 vCPUs, summing to 15 min.", "r²SCANh relaxation in a fixed cell for the elastic constants, 6 runs (64 atoms, 2 k-points): from 23 s (6 steps) to 47 s (8 steps) on 16 vCPUs (AMD EPYC), summing to 3.3 min.", "r²SCAN single point for the elastic constants, 6 runs (64 atoms, 2 k-points): 24 to 26 s each on 4 vCPUs (AMD EPYC), summing to 2.5 min.", "r²SCAN single point for the elastic constants, 6 runs (64 atoms, 24 k-points): 26 to 64 s each on 16 vCPUs, summing to 3.6 min.", "Together these used 6.1 vCPU-hours."]}}